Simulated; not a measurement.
{"material": "Y₅Sn₃ on α-Ga₂O₃(0001)", "family": "contacts to zinc oxide and gallium oxide", "design": {"semiconductor": "alpha-Ga2O3", "face": "(0001)", "contact": "Y5Sn3"}, "name": "Y₅Sn₃ on α-Ga₂O₃(0001)", "semiconductor": "alpha-Ga2O3", "semiconductor_face": "(0001)", "contact": "Y5Sn3", "contact_structure": "relaxed from COD 1527516", "contact_space_group": "P6_3/mcm", "spin": "none, so any magnetic order is left out", "terminating_element": null, "segregated_element": null, "method": "Periodic cells of alternating semiconductor and contact, each with two interfaces and its own orientation of the contact, which takes the strain. The learned potential PET-MAD chose each cell's endings and arrangement. Our DFT code then relaxed all but the semiconductor's middle in r²SCAN (PAW, 480 eV). A barrier joins r²SCAN's Fermi level to the bulk's HSE06 band edges through the electrostatic potential in that middle, with spin–orbit coupling in the valence edge. It and the interface energy are means of the cell's two interfaces. The interface energy is against the bulk semiconductor and the strained contact, whose strain energy is the learned potential's, at the chemical potentials given, which are in the middle of any range that is left free, and against the pure element for any added atoms. That with no reservoir has each cell at the potentials that favour it least, of those that the two crystals allow. A relaxation has settled once its forces are under 0.12 eV/Å and the next step promises under 0.03 eV, or once they are under 0.35 eV/Å and two steps have gained under 0.03 eV.", "check_against_measurements": {"summary": "This method failed its comparison with measurements on such contacts. Against published electron barriers of 28 contacts on ZnO and β-Ga₂O₃, it was 0.57 eV off (root mean square), and 0.28 eV too low on average. The difference between two contacts was 0.75 eV off, which is worse than the 0.25 eV of predicting none, as it makes barriers vary with the metal far more than measured ones do. Compounds and interface energies are unchecked. That comparison came before the search was made to favour stoichiometric faces, and a rerun of most of its cases was still worse than predicting none. The calculated gaps of ZnO and β-Ga₂O₃ are only 2.50 and 4.19 eV, against a measured 3.35 (as quoted in Allen's thesis, University of Canterbury, 2008) and 4.88 (as quoted by Mock et al., Physical Review B 96, 245205, 2017), so hole barriers are probably too low. So these values are this method's, and aren't known to be a real contact's.", "properties": {}}, "notes": ["every interface is clean and at 0 K; the search lets the outer 3 to 4 Å of each crystal mix, which for a reactive metal can take up most or all of the contact, as that may be only 11 Å thick", "the search is short and can miss the lowest arrangement, and the barriers have no image lowering or band bending", "the k-mesh is shifted to leave out the zone's centre, so states at a band's very edge aren't sampled; a negative barrier means that the Fermi level lies in the band, and its size is rough", "VASP supplied the band edges' small steps from the k-mesh to the true extrema, and the spin–orbit shift", "in choosing the cells, any more or less O than a stoichiometric face has was priced at whichever end of the semiconductor's range of chemical potentials favours it least"], "caution": "Some of these results are doubtful; see the notes after them.", "electron_barrier_eV": -0.35, "hole_barrier_eV": 4.98, "hse06_band_gap_eV": 4.62, "interface_energy_J_per_m2": -4.41, "interface_energy_with_no_reservoir_J_per_m2": -1.56, "values_are": "means over the cells", "cells_without_a_result": 0, "barrier_standard_error_eV": 0.27, "barrier_standard_error_is": "from the 0.27 eV by which such a contact's cells usually scatter", "chemical_potentials_against_the_elements_eV": {"Ga": -2.59, "O": -1.72, "Y": -0.75, "Sn": -1.25}, "cells": [{"contact_face": "(0001)", "contact_strains_percent": [-3.6, -3.6], "area_angstrom2": 64.5, "formula": "Ga54O93Sn15Y28", "electron_barrier_eV": -0.35, "hole_barrier_eV": 4.98, "interface_energy_J_per_m2": -4.41, "depth_of_the_deepest_atom_whose_bonding_differs_from_the_bulks_angstrom": 5.1, "k_mesh": [4, 4, 1], "largest_force_eV_per_angstrom": 0.102, "relaxation_settled": true, "thickest_mixed_layer_angstrom": 2.7, "contact_atoms": 43, "contact_atoms_over_3.6_angstrom_from_the_semiconductors": 25, "structure_from_the_learned_potential": {"lattice_angstrom": [[0.0, 8.633, 0.0], [-7.476, -4.317, 0.0], [-3.216, -2.973, 40.956]], "species": ["Sn", "Y", "Sn", "Sn", "Y", "O", "O", "Y", "Y", "Y", "O", "O", "Y", "O", "O", "O", "O", "O", "O", "Ga", "Ga", "Ga", "Ga", "Ga", "O", "Ga", "O", "O", "O", "O", "O", "O", "O", "O", "Ga", "Ga", "Ga", "Ga", "Ga", "Ga", "O", "O", "O", "O", "O", "O", "O", "O", "O", "Ga", "Ga", "Ga", "Ga", "Ga", "Ga", "O", "O", "O", "O", "O", "O", "O", "O", "O", "Ga", "Ga", "Ga", "Ga", "Ga", "Ga", "O", "O", "O", "O", "O", "O", "O", "O", "O", "Ga", "Ga", "Ga", "Ga", "Ga", "Ga", "O", "O", "O", "O", "O", "O", "O", "O", "O", "Ga", "Ga", "Ga", "Ga", "Ga", "Ga", "O", "O", "O", "O", "O", "O", "O", "O", "O", "Ga", "Ga", "Ga", "Ga", "Ga", "Ga", "O", "O", "O", "O", "O", "O", "O", "O", "O", "Ga", "Ga", "Ga", "Ga", "Ga", "Ga", "O", "O", "O", "O", "O", "O", "O", "O", "O", "Ga", "Ga", "Ga", "Ga", "Ga", "Ga", "O", "O", "O", "O", "O", "O", "Y", "O", "O", "Y", "Y", "Y", "Y", "O", "O", "O", "Sn", "Sn", "Sn", "Y", "Y", "Y", "Sn", "Y", "Y", "Sn", "Sn", "Y", "Y", "Y", "Y", "Y", "Sn", "Sn", "Sn", "Y", "Y", "Y", "Sn", "Y", "Y", "Sn", "Sn", "Y", "Y"], "cartesian_positions_angstrom": [[-1.819, 3.328, -15.411], [-6.61, 0.641, -15.19], [-0.553, 7.642, -15.202], [-4.911, -1.913, -14.382], [-3.12, 0.76, -14.307], [-5.185, 1.333, -13.749], [-2.983, 3.008, -13.584], [-5.092, 3.486, -13.134], [-0.345, 1.496, -12.64], [-2.098, 4.763, -12.405], [-2.438, 0.642, -12.237], [-7.338, 0.962, -11.932], [-5.356, 0.162, -11.811], [-6.924, 3.98, -11.878], [-4.162, 4.826, -11.636], [-2.128, 6.693, -11.333], [-6.35, -1.824, -11.208], [-1.432, 2.917, -11.216], [-4.564, 2.156, -11.191], [-0.304, 6.888, -11.136], [-2.74, 1.653, -10.658], [-5.114, 5.658, -10.334], [-0.136, 2.924, -9.709], [-2.544, 7.158, -9.614], [-3.547, 0.066, -9.525], [-5.032, 2.743, -9.481], [-0.707, 7.176, -9.2], [-5.84, 4.358, -9.146], [-1.044, 1.369, -9.06], [-3.573, 5.742, -9.005], [-5.999, 1.263, -9.049], [-3.238, 2.738, -8.972], [-0.87, 4.438, -8.961], [-5.815, -1.637, -8.846], [-0.042, 0.012, -8.134], [-4.996, -0.042, -8.11], [-2.528, 4.345, -8.101], [-7.481, 1.366, -7.718], [-2.445, 1.519, -7.554], [-5.022, -2.833, -7.456], [-1.585, -0.027, -6.87], [-6.723, 2.968, -6.867], [-4.204, 1.315, -6.842], [-1.748, 5.675, -6.818], [-4.06, 4.305, -6.795], [-4.182, -1.287, -6.77], [-6.77, -3.037, -6.738], [-6.497, -0.006, -6.727], [-1.734, 3.036, -6.715], [-0.002, 2.901, -5.873], [-2.465, -1.44, -5.888], [-5.018, 2.85, -5.912], [-4.984, -0.003, -5.288], [-7.462, -4.311, -5.288], [-2.498, 4.308, -5.275], [-3.24, -0.123, -4.523], [-0.771, 1.564, -4.524], [-3.482, 2.862, -4.53], [-5.732, 4.187, -4.529], [-3.255, 5.881, -4.528], [-5.956, -1.455, -4.519], [-0.758, 4.199, -4.501], [-5.746, 1.57, -4.531], [-0.966, 7.196, -4.539], [-2.492, 1.439, -3.657], [-4.984, -2.878, -3.657], [0.0, 5.755, -3.657], [0.0, 2.878, -3.064], [-2.492, -1.439, -3.064], [-4.984, 2.878, -3.064], [-6.72, 0.128, -2.24], [-1.736, 2.75, -2.24], [-6.498, -2.878, -2.24], [-1.736, 0.128, -2.24], [-4.228, -1.567, -2.24], [-1.513, 5.755, -2.24], [-4.228, 4.445, -2.24], [-6.72, 2.75, -2.24], [-4.005, 1.439, -2.24], [-4.984, 0.0, -1.417], [-7.476, -4.316, -1.417], [-2.492, 4.316, -1.417], [-2.492, 1.439, -0.823], [-4.984, 5.755, -0.823], [-7.476, 1.439, -0.823], [-0.757, 1.311, 0.0], [-5.741, -1.311, 0.0], [-0.979, 4.316, 0.0], [-3.249, 5.627, 0.0], [-0.757, 7.322, 0.0], [-3.471, 0.0, 0.0], [-5.741, 1.311, 0.0], [-3.249, 3.006, 0.0], [-5.963, 4.316, 0.0], [0.0, 2.878, 0.823], [-2.492, -1.439, 0.823], [-4.984, 2.878, 0.823], [-4.984, 0.0, 1.417], [-7.476, -4.316, 1.417], [-2.492, 4.316, 1.417], [-4.228, 1.567, 2.24], [-6.72, -0.128, 2.24], [-4.005, -1.439, 2.24], [-6.72, -2.75, 2.24], [-1.736, -0.128, 2.24], [-6.498, 2.878, 2.24], [-1.736, 5.884, 2.24], [-4.228, 4.188, 2.24], [-1.513, 2.878, 2.24], [-2.492, 1.439, 3.064], [-4.984, -2.878, 3.064], [0.0, 5.755, 3.064], [0.0, 2.878, 3.657], [-2.492, -1.439, 3.657], [-4.984, 2.878, 3.657], [-5.778, -1.563, 4.543], [-3.206, 0.13, 4.506], [-5.96, 1.422, 4.539], [-0.759, 7.034, 4.523], [-5.756, 4.438, 4.513], [-0.951, 1.444, 4.593], [-3.221, 2.766, 4.524], [-0.778, 4.406, 4.548], [-3.509, 5.803, 4.476], [-4.936, -0.011, 5.278], [-7.471, -4.365, 5.293], [-2.554, 4.395, 5.265], [-2.442, 1.472, 5.895], [-5.069, -2.879, 5.906], [0.006, 5.698, 5.917], [-4.012, 4.352, 6.669], [-4.18, 1.304, 6.687], [-4.314, -1.33, 6.729], [-1.75, 5.604, 6.703], [-1.54, -0.087, 6.801], [-6.685, 2.984, 6.781], [-6.62, -0.011, 6.906], [-6.711, -3.062, 6.915], [-1.805, 2.835, 7.137], [-4.903, 2.878, 7.481], [-2.628, -1.436, 7.532], [-7.466, -1.504, 7.884], [-0.097, 8.558, 8.087], [-5.125, 0.052, 8.137], [-2.368, 4.44, 8.201], [-3.382, -0.237, 8.948], [-0.701, 1.355, 9.146], [-5.187, 1.684, 9.031], [-3.846, 3.683, 9.111], [-5.962, -1.314, 9.143], [-2.477, 6.094, 9.068], [-2.829, 1.739, 9.522], [-1.018, 3.894, 9.504], [-7.413, 3.118, 9.497], [-4.115, -1.887, 10.4], [-5.561, 3.334, 10.625], [-7.308, -1.904, 10.897], [-0.824, 5.883, 10.754], [-5.649, -3.239, 11.111], [-2.55, 6.501, 11.868], [-6.943, 2.764, 12.196], [-2.89, 1.877, 12.866], [-5.418, -0.03, 12.734], [-0.763, 3.961, 13.618], [-2.947, -1.547, 13.819], [-5.899, 2.818, 13.973], [-6.335, -0.349, 16.044], [-0.689, 6.48, 16.022], [-2.505, 3.967, 16.087], [-0.726, 1.008, 15.797], [-5.141, 5.504, 15.749], [-3.727, 1.191, 15.984], [-5.672, 3.014, 17.548], [-3.174, -1.398, 17.533], [-6.401, -2.378, 19.162], [-0.665, 5.029, 19.325], [-2.431, 1.927, 19.234], [-3.648, 4.686, 19.28], [-5.152, 0.383, 19.192], [-0.68, 8.124, 19.299], [-3.305, -1.376, 21.006], [-5.55, 2.985, 21.001], [-6.357, -0.336, 22.729], [-0.655, 6.408, 22.365], [-2.448, 3.984, 22.59], [-0.63, 0.918, 22.493], [-5.082, 5.53, 23.034], [-3.633, 1.206, 22.755], [-6.051, 2.977, 24.579], [-2.72, -1.457, 24.572]]}, "structure_relaxed_in_r2scan": {"lattice_angstrom": [[0.0, 8.633, 0.0], [-7.476, -4.317, 0.0], [-3.16, -2.958, 40.973]], "species": ["Sn", "Y", "Sn", "Sn", "Y", "O", "O", "Y", "Y", "Y", "O", "O", "Y", "O", "O", "O", "O", "O", "O", "Ga", "Ga", "Ga", "Ga", "Ga", "O", "Ga", "O", "O", "O", "O", "O", "O", "O", "O", "Ga", "Ga", "Ga", "Ga", "Ga", "Ga", "O", "O", "O", "O", "O", "O", "O", "O", "O", "Ga", "Ga", "Ga", "Ga", "Ga", "Ga", "O", "O", "O", "O", "O", "O", "O", "O", "O", "Ga", "Ga", "Ga", "Ga", "Ga", "Ga", "O", "O", "O", "O", "O", "O", "O", "O", "O", "Ga", "Ga", "Ga", "Ga", "Ga", "Ga", "O", "O", "O", "O", "O", "O", "O", "O", "O", "Ga", "Ga", "Ga", "Ga", "Ga", "Ga", "O", "O", "O", "O", "O", "O", "O", "O", "O", "Ga", "Ga", "Ga", "Ga", "Ga", "Ga", "O", "O", "O", "O", "O", "O", "O", "O", "O", "Ga", "Ga", "Ga", "Ga", "Ga", "Ga", "O", "O", "O", "O", "O", "O", "O", "O", "O", "Ga", "Ga", "Ga", "Ga", "Ga", "Ga", "O", "O", "O", "O", "O", "O", "Y", "O", "O", "Y", "Y", "Y", "Y", "O", "O", "O", "Sn", "Sn", "Sn", "Y", "Y", "Y", "Sn", "Y", "Y", "Sn", "Sn", "Y", "Y", "Y", "Y", "Y", "Sn", "Sn", "Sn", "Y", "Y", "Y", "Sn", "Y", "Y", "Sn", "Sn", "Y", "Y"], "cartesian_positions_angstrom": [[-1.863, 3.356, -15.418], [-6.626, 0.65, -15.246], [-0.574, 7.574, -14.957], [-5.011, -1.963, -14.402], [-3.164, 0.786, -14.411], [-5.21, 1.321, -13.761], [-3.042, 3.048, -13.58], [-5.147, 3.47, -13.167], [-0.362, 1.43, -12.668], [-2.109, 4.776, -12.443], [-2.481, 0.645, -12.278], [-7.354, 0.917, -11.804], [-5.378, 0.111, -11.924], [-6.884, 4.017, -11.709], [-4.147, 4.779, -11.594], [-2.141, 6.7, -11.304], [-6.37, -1.841, -11.216], [-1.449, 2.912, -11.217], [-4.612, 2.116, -11.179], [-0.313, 6.882, -11.141], [-2.796, 1.684, -10.753], [-5.144, 5.639, -10.367], [-0.138, 2.939, -9.752], [-2.54, 7.162, -9.593], [-3.459, 0.112, -9.402], [-5.034, 2.767, -9.503], [-0.703, 7.167, -9.15], [-5.794, 4.39, -9.067], [-0.99, 1.396, -9.009], [-3.559, 5.745, -8.968], [-5.976, 1.322, -8.944], [-3.243, 2.754, -8.972], [-0.849, 4.428, -8.924], [-5.79, -1.604, -8.854], [-0.033, 0.018, -8.128], [-4.982, -0.032, -8.111], [-2.52, 4.337, -8.111], [-7.478, 1.38, -7.713], [-2.445, 1.505, -7.614], [-5.007, -2.835, -7.496], [-1.568, -0.009, -6.823], [-6.736, 2.988, -6.799], [-4.184, 1.309, -6.789], [-1.738, 5.664, -6.78], [-4.042, 4.316, -6.752], [-4.189, -1.291, -6.736], [-6.74, -3.027, -6.71], [-6.494, 0.002, -6.693], [-1.747, 3.017, -6.695], [-0.005, 2.896, -5.892], [-2.464, -1.435, -5.892], [-5.004, 2.851, -5.918], [-4.986, -0.001, -5.301], [-7.459, -4.315, -5.305], [-2.496, 4.309, -5.294], [-3.245, -0.128, -4.491], [-0.761, 1.56, -4.494], [-3.481, 2.871, -4.494], [-5.736, 4.182, -4.495], [-3.247, 5.881, -4.497], [-5.959, -1.446, -4.487], [-0.762, 4.193, -4.477], [-5.738, 1.572, -4.499], [-0.971, 7.202, -4.504], [-2.492, 1.439, -3.657], [-4.984, -2.878, -3.657], [0.0, 5.755, -3.657], [0.0, 2.878, -3.064], [-2.492, -1.439, -3.064], [-4.984, 2.878, -3.064], [-6.72, 0.128, -2.24], [-1.736, 2.75, -2.24], [-6.498, -2.878, -2.24], [-1.736, 0.128, -2.24], [-4.228, -1.567, -2.24], [-1.513, 5.755, -2.24], [-4.228, 4.445, -2.24], [-6.72, 2.75, -2.24], [-4.005, 1.439, -2.24], [-4.984, 0.0, -1.417], [-7.476, -4.316, -1.417], [-2.492, 4.316, -1.417], [-2.492, 1.439, -0.823], [-4.984, 5.755, -0.823], [-7.476, 1.439, -0.823], [-0.757, 1.311, 0.0], [-5.741, -1.311, 0.0], [-0.979, 4.316, 0.0], [-3.249, 5.627, 0.0], [-0.757, 7.322, 0.0], [-3.471, 0.0, 0.0], [-5.741, 1.311, 0.0], [-3.249, 3.006, 0.0], [-5.963, 4.316, 0.0], [0.0, 2.878, 0.823], [-2.492, -1.439, 0.823], [-4.984, 2.878, 0.823], [-4.984, 0.0, 1.417], [-7.476, -4.316, 1.417], [-2.492, 4.316, 1.417], [-4.228, 1.567, 2.24], [-6.72, -0.128, 2.24], [-4.005, -1.439, 2.24], [-6.72, -2.75, 2.24], [-1.736, -0.128, 2.24], [-6.498, 2.878, 2.24], [-1.736, 5.884, 2.24], [-4.228, 4.188, 2.24], [-1.513, 2.878, 2.24], [-2.492, 1.439, 3.064], [-4.984, -2.878, 3.064], [0.0, 5.755, 3.064], [0.0, 2.878, 3.657], [-2.492, -1.439, 3.657], [-4.984, 2.878, 3.657], [-5.765, -1.562, 4.504], [-3.217, 0.13, 4.481], [-5.96, 1.423, 4.508], [-0.75, 7.048, 4.5], [-5.764, 4.444, 4.468], [-0.958, 1.432, 4.548], [-3.218, 2.76, 4.484], [-0.775, 4.419, 4.518], [-3.489, 5.781, 4.445], [-4.945, -0.006, 5.298], [-7.459, -4.354, 5.303], [-2.542, 4.371, 5.298], [-2.43, 1.47, 5.891], [-5.061, -2.873, 5.896], [0.004, 5.715, 5.917], [-4.029, 4.354, 6.615], [-4.163, 1.32, 6.662], [-4.298, -1.33, 6.689], [-1.741, 5.624, 6.704], [-1.539, -0.087, 6.787], [-6.674, 2.99, 6.76], [-6.577, -0.001, 6.837], [-6.724, -3.056, 6.845], [-1.761, 2.916, 6.997], [-4.886, 2.879, 7.474], [-2.642, -1.426, 7.554], [-7.467, -1.485, 7.875], [-0.088, 8.565, 8.081], [-5.143, 0.058, 8.148], [-2.336, 4.472, 8.218], [-3.4, -0.229, 8.915], [-0.7, 1.388, 9.063], [-5.223, 1.69, 9.004], [-3.822, 3.653, 9.024], [-5.955, -1.333, 9.084], [-2.51, 6.107, 9.083], [-2.816, 1.732, 9.491], [-0.968, 3.918, 9.427], [-7.422, 3.152, 9.504], [-4.121, -1.799, 10.469], [-5.538, 3.32, 10.623], [-7.32, -1.951, 10.919], [-0.813, 5.903, 10.825], [-5.62, -3.247, 11.002], [-2.55, 6.497, 11.88], [-6.912, 2.795, 12.19], [-2.848, 1.667, 12.658], [-5.544, -0.118, 12.836], [-0.956, 3.791, 13.576], [-2.956, -1.568, 13.852], [-5.823, 2.74, 13.964], [-6.34, -0.357, 15.974], [-0.691, 6.515, 16.0], [-2.537, 3.996, 16.161], [-0.775, 1.041, 15.556], [-5.158, 5.495, 15.714], [-3.735, 1.197, 16.165], [-5.751, 3.088, 17.566], [-3.152, -1.422, 17.561], [-6.401, -2.363, 19.282], [-0.685, 5.038, 19.386], [-2.459, 1.938, 19.268], [-3.674, 4.693, 19.34], [-5.162, 0.397, 19.14], [-0.698, 8.141, 19.408], [-3.339, -1.306, 21.027], [-5.582, 2.901, 21.014], [-6.448, -0.354, 22.819], [-0.692, 6.42, 22.454], [-2.492, 3.991, 22.653], [-0.689, 0.921, 22.545], [-5.163, 5.54, 22.789], [-3.703, 1.209, 22.81], [-5.981, 3.086, 24.6], [-2.833, -1.57, 24.607]]}}], "notes_on_the_results": {"notes": ["in cell 1 one or more of the contact's atoms have at least four O neighbours, as in their oxide, which the mixed layer's thickness can miss; the barrier is that of this reacted interface", "in cell 1 the two interfaces together hold much more O than the semiconductor's formula gives, as the search could add and remove atoms; a real contact with less O to draw on could have another barrier", "at electron barriers under 0.27 eV the Fermi level is inside r²SCAN's own conduction band, whose electrons may hold the barrier up", "in its cell the two crystals have mixed, so the interface isn't abrupt: the barrier there is that of the mixed layer found, and not of the contact's own crystal and face, and the interface energy includes the heat of that reaction, as far as this thin cell and short search let it go", "the search could add or remove atoms at the chemical potentials given, as if from a reservoir, and the interface energy includes what that gained; had the two crystals been their only source, with pure elements left over, the same cells would give −1.56 J/m², or less if those elements reacted in turn"]}, "run_times": ["structure search with the learned potential PET-MAD (190 atoms): 732 s on 16 vCPUs (AMD EPYC).", "r²SCAN relaxation in our DFT code (190 atoms): 458 s on 16 vCPUs (Intel Xeon).", "r²SCAN single point in our DFT code (190 atoms): 2,134 s on 16 vCPUs (Intel Xeon)."]}